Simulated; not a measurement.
{"material": "amorphous Zr₃₂Ta₂₇Al₂₆Hf₁₅ oxide", "nominal_atomic_percent": {"Al": 8.65, "Hf": 4.99, "O": 66.72, "Ta": 8.99, "Zr": 10.65}, "how_its_cells_were_made": "The learned potential PET-MAD-S 1.6 cooled 6 melts of about 102 atoms (starting temperature 4200 to 4500 K) at 92 to 99 K/ps, with its pressure corrected to DFT's, to 45% of their starting temperature, and then to 300 K in a few ps. VASP, in r²SCAN+rVV10 without spin, then relaxed each glass's atoms and volume at 0 K. Springs kept the hot anions from pairing. So fast a quench leaves more disorder than a real glass has, and the composition may really crystallise or unmix.", "cell": "Number 5 of 6. One cell's values scatter about the glass's.", "atoms_in_the_cell": {"Al": 9, "Hf": 5, "O": 68, "Ta": 9, "Zr": 11}, "structure": {"method": "A learned potential's quench, last relaxed in r²SCAN+rVV10 by our DFT code.", "cubic_cell_side_angstrom": 10.707, "positions_angstrom": {"Al": [[5.78, 3.65, 6.52], [3.55, 5.42, 2.19], [8.18, 10.16, 9.07], [4.41, 1.44, 0.79], [5.43, 6.72, 7.49], [3.72, 2.02, 8.21], [6.5, 3.98, 1.74], [7.07, 5.47, 3.91], [9.82, 6.89, 2.44]], "Hf": [[4.62, 9.64, 4.14], [6.33, 0.15, 6.79], [1.96, 7.44, 3.92], [8.19, 5.76, 7.92], [0.92, 1.86, 5.5]], "O": [[1.12, 7.9, 7.93], [8.77, 5.74, 9.84], [1.58, 2.51, 3.59], [8.77, 2.71, 9.43], [6.36, 9.27, 5.42], [3.36, 8.43, 5.29], [10.11, 2.05, 6.77], [7.09, 4.04, 7.77], [2.84, 9.25, 2.86], [3.36, 5.66, 3.97], [3.43, 10.35, 0.37], [8.92, 9.33, 5.78], [1.51, 3.9, 5.98], [10.17, 3.69, 4.4], [2.37, 1.44, 6.9], [4.17, 0.67, 2.95], [5.0, 5.15, 1.24], [4.53, 2.44, 9.96], [0.25, 0.13, 1.91], [6.64, 9.61, 8.49], [9.31, 8.86, 8.73], [4.51, 3.25, 5.18], [10.54, 2.79, 1.49], [8.15, 3.03, 1.6], [8.27, 5.66, 5.17], [2.8, 9.66, 8.41], [4.67, 8.35, 7.65], [3.13, 4.82, 10.03], [4.4, 3.57, 7.71], [1.84, 6.44, 5.87], [6.12, 6.15, 9.07], [6.89, 2.17, 6.22], [8.11, 0.7, 7.85], [0.59, 8.43, 5.24], [0.26, 0.02, 9.81], [8.44, 10.51, 0.06], [9.95, 5.21, 1.69], [6.53, 8.51, 0.2], [5.45, 5.39, 6.22], [0.37, 10.44, 7.02], [7.12, 7.25, 7.06], [9.53, 4.38, 7.28], [6.96, 4.36, 0.02], [5.27, 2.63, 1.84], [2.09, 4.46, 1.84], [9.01, 7.64, 0.97], [2.19, 1.93, 9.21], [2.79, 6.97, 1.97], [9.68, 1.02, 4.2], [8.77, 9.9, 2.36], [4.83, 0.62, 8.05], [4.0, 7.91, 10.31], [7.04, 0.87, 2.77], [1.33, 0.11, 4.46], [5.02, 0.57, 5.24], [6.54, 3.86, 3.6], [8.95, 7.73, 3.79], [3.59, 6.22, 7.56], [0.17, 4.09, 10.05], [5.79, 0.3, 0.33], [5.76, 9.1, 2.62], [6.27, 7.02, 4.24], [1.19, 8.43, 0.04], [2.69, 1.96, 1.17], [9.65, 6.84, 6.81], [0.44, 5.94, 3.7], [0.35, 8.26, 2.56], [7.4, 5.74, 2.16]], "Ta": [[9.16, 3.97, 0.14], [2.81, 8.55, 0.86], [7.66, 7.75, 5.24], [6.93, 10.0, 1.48], [8.53, 2.59, 7.55], [2.82, 7.9, 7.11], [0.47, 4.04, 2.82], [1.47, 0.29, 8.45], [10.28, 8.65, 7.11]], "Zr": [[5.5, 2.07, 3.81], [4.87, 9.57, 9.46], [9.1, 1.34, 2.4], [1.93, 3.42, 10.64], [7.26, 6.62, 0.36], [10.2, 9.65, 4.03], [3.35, 4.87, 5.87], [10.2, 9.38, 0.63], [5.03, 4.41, 9.79], [2.11, 0.7, 2.65], [10.6, 5.24, 5.72]]}}, "density": {"method": "The volume that VASP's r²SCAN+rVV10 gave after the learned potential's quench.", "known_error": "It was 4% from the measured density (root mean square) in 45 oxide glasses and dense films.", "g_per_cm3": 6.57}, "thermal_conductivity": {"method": "Calculated by the harmonic theory of Allen and Feldman, in r²SCAN+rVV10 without spin, by our plane-wave PAW DFT code. That relaxed the cell's atoms again at its volume, to 0.003 eV/Å, and found its force constants by perturbation theory, at 500 eV and Γ. They were interpolated to 4×4×4 wavevectors, with the long-ranged forces of the Born charges. A mode's diffusivity sums its couplings to the others by the heat flux, and we gave that sum's delta function a Gaussian's standard deviation of 1.2 meV, which is four spacings of the lower half of the modes. The modes have Bose–Einstein statistics, and the structure is frozen at every temperature. Anharmonicity, the long free paths of sound waves, any electrons' heat and a film's interfaces are left out.", "known_error": "It usually reads low, and it failed its check on films. For about 55 bulk oxide glasses at room temperature, it gave a median 0.8 of the measured value, and 0.65 to 1.1 for eight in ten. About a quarter of those were measured as diffusivities, which we multiplied by our own heat capacities. For 19 oxide and nitride films the median was 0.8 too, but that range was 0.5 to 1.6, and it predicted the changes between one laboratory's films no better than assuming none. In–Zn and In–Ga–Zn oxides read 0.45 to 0.75, and no oxide of Hf or Zr could be checked. Other temperatures are nearly unchecked, and the cold values can be much lower still, as Si₃N₄'s was at 100 K.", "at_300_k_w_per_m_k": 0.913, "along_x_y_and_z_at_300_k_w_per_m_k": [0.915, 0.949, 0.876], "by_temperature_w_per_m_k": {"100 K": 0.426, "150 K": 0.603, "200 K": 0.739, "250 K": 0.84, "300 K": 0.913, "400 K": 1.01, "500 K": 1.06, "600 K": 1.09}}, "dielectric_response": {"method": "Perturbation theory in r²SCAN+rVV10 by our DFT code, on a shifted 2×2×2 mesh, with the ions' part from the harmonic modes at Γ. One soft mode can dominate that part in a cell.", "known_error": "These weren't themselves checked against measurements. In 356 oxide cells both constants were a median 2% above those of a method in VASP, whose static constant erred by about 25% against measured oxides. That one was 1.6 to 1.8 times too high for five of nine films with much La or Zr, and only 0.4 to 0.6 of the four highest measured constants, those of Nb₂O₅, SrTa₂O₆, LaLuO₃ and a bismuth borate.", "electronic_dielectric_constant": 4.24, "static_dielectric_constant": 19.5, "mean_born_charges_e": {"Al": 3.08, "Hf": 4.95, "O": -2.35, "Ta": 5.73, "Zr": 5.1}}, "run_times": ["r²SCAN+rVV10 relaxation, perturbation theory with a field and Allen–Feldman sums in our DFT code (102 atoms): 593 s on 16 vCPUs (AMD EPYC)."]}